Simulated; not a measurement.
{"formula": "RbNbO(AsO4)Cl", "space_group": "P4/nmm", "property": "phonon spectrum", "method": {"name": "harmonic phonons by finite displacements in r²SCAN", "program": "The DFT code for the forces and phonopy 4.13 for the interpolation, with our own scripts for the force constants and sums", "known_error": "In our tests of r²SCAN on insulators without moments, the highest optical frequency at Γ, without any longitudinal shift, was typically 1.3% from the measured one (91 crystals) and the entropy at 298 K 1.2% (62), with nine in ten within about 6 and 4%, but one soft polar mode was 30% too low."}, "notes": ["The force constants are from frozen waves at 6 distinct wavevectors, on a superlattice that is at least 13 Å across.", "The LO–TO splitting is from Born charges and ε∞ found by perturbation theory with r²SCAN.", "The optical frequencies at Γ are without the shift of the longitudinal modes.", "The sums over the modes are given whether or not the crystal survives to each temperature, and leave out anharmonicity and thermal expansion.", "An instability between the calculated wavevectors could be missed, as could a weak one to a uniform strain.", "The Debye temperature is that of a Debye spectrum with the same mean frequency, and can lie far from the usual one, which rests on the sound waves.", "The dispersion's lines are in the reciprocal axes of the conventional cell, and run from Γ up to the wave that doubles the primitive cell. A point with * is interpolated, which is least sure for the lowest branches, and can make a real mode imaginary. At ζ = 0 the longitudinal modes have their shift for that direction.", "The remaining notes are on the crystal's structure and ground state.", "In a wide-gap oxide of Ti, V, Nb, Ta, Mo or W, the gap in r²SCAN is typically 0 to 15% below the measured edge of absorption, by our tests."], "caution": "Some of these results are doubtful; see the notes after them.", "structure": {"origin_choice": 2, "cell": {"a": 6.685, "c": 7.773}, "sites": [["Rb", "2a", 0.75, 0.25, 0], ["Nb", "2c", 0.25, 0.25, 0.4003], ["As", "2b", 0.75, 0.25, 0.5], ["O", "2c", 0.25, 0.25, 0.6199], ["O", "8i", 0.25, 0.5523, 0.3658], ["Cl", "2c", 0.25, 0.25, 0.0556]], "relaxed_in": "r²SCAN", "starting_structure": "a calculated one from the Materials Project"}, "values": {"has_imaginary_modes": null, "highest_frequency_cm-1": 1016, "optical_frequencies_at_gamma_cm-1": [51, 51, 51, 55, 58, 58, 62, 62, 75, 101, 101, 112, 112, 125, 125, 125, 126, 136, 136, 192, 203, 203, 212, 218, 240, 240, 245, 253, 338, 338, 347, 371, 371, 388, 388, 405, 405, 425, 464, 515, 541, 785, 785, 786, 786, 812, 891, 911, 915, 970, 988], "highest_longitudinal_frequency_at_gamma_cm-1": 1016, "frequencies_at_zone_boundary_cm-1": {"Z": [14, 14, 31, 31, 51, 51, 63, 63, 64, 66, 66, 80, 101, 101, 111, 111, 123, 127, 127, 133, 133, 133, 195, 203, 203, 221, 231, 240, 240, 245, 253, 337, 337, 347, 371, 371, 388, 388, 405, 405, 421, 463, 520, 557, 785, 785, 786, 786, 812, 890, 911, 914, 978, 1016], "M": [34, 34, 57, 57, 72, 72, 77, 77, 99, 99, 102, 102, 115, 115, 127, 127, 134, 134, 136, 136, 166, 166, 203, 203, 214, 214, 246, 246, 260, 260, 316, 316, 340, 340, 351, 351, 377, 377, 435, 435, 459, 459, 542, 542, 789, 789, 814, 814, 902, 902, 920, 920, 977, 977], "X": [34, 34, 47, 47, 57, 57, 67, 67, 78, 78, 91, 91, 109, 109, 122, 122, 126, 126, 150, 150, 162, 162, 168, 168, 209, 209, 245, 245, 269, 269, 287, 287, 360, 360, 370, 370, 396, 396, 401, 401, 452, 452, 541, 541, 786, 786, 804, 804, 899, 899, 917, 917, 978, 978], "R": [36, 36, 56, 56, 65, 65, 65, 65, 74, 74, 90, 90, 111, 111, 117, 117, 125, 125, 151, 151, 162, 162, 170, 170, 209, 209, 245, 245, 268, 268, 287, 287, 358, 358, 370, 370, 396, 396, 397, 397, 446, 446, 547, 547, 786, 786, 804, 804, 891, 891, 912, 912, 989, 989], "A": [57, 57, 61, 61, 64, 64, 73, 73, 99, 99, 107, 107, 112, 112, 119, 119, 135, 135, 136, 136, 169, 169, 205, 205, 212, 212, 246, 246, 260, 260, 315, 315, 339, 339, 351, 351, 375, 375, 435, 435, 452, 452, 548, 548, 789, 789, 814, 814, 900, 900, 915, 915, 986, 986]}, "dispersion_cm-1": {"(ζ, 0, 0)": {"ζ = 0": [0, 0, 0, 51, 51, 52, 55, 58, 58, 62, 62, 75, 101, 105, 112, 112, 125, 125, 126, 132, 136, 136, 192, 203, 203, 212, 218, 240, 245, 253, 294, 338, 347, 358, 371, 371, 388, 405, 405, 425, 445, 464, 515, 541, 785, 786, 786, 812, 891, 897, 911, 915, 970, 988], "ζ = 1/4*": [12, 29, 50, 51, 53, 56, 61, 66, 67, 76, 83, 93, 96, 107, 113, 114, 123, 127, 132, 138, 147, 155, 185, 185, 209, 215, 219, 241, 248, 262, 295, 316, 352, 362, 371, 378, 389, 393, 403, 425, 436, 461, 528, 542, 785, 786, 794, 810, 894, 899, 914, 916, 972, 984], "ζ = 1/2": [34, 34, 47, 47, 57, 57, 67, 67, 78, 78, 91, 91, 109, 109, 122, 122, 126, 126, 150, 150, 162, 162, 168, 168, 209, 209, 245, 245, 269, 269, 287, 287, 360, 360, 370, 370, 396, 396, 401, 401, 452, 452, 541, 541, 786, 786, 804, 804, 899, 899, 917, 917, 978, 978]}, "(ζ, ζ, 0)": {"ζ = 0": [0, 0, 0, 51, 51, 52, 55, 58, 58, 62, 62, 75, 101, 105, 112, 112, 125, 125, 126, 132, 136, 136, 192, 203, 203, 212, 218, 240, 245, 253, 294, 338, 347, 358, 371, 371, 388, 405, 405, 425, 445, 464, 515, 541, 785, 786, 786, 812, 891, 897, 911, 915, 970, 988], "ζ = 1/4*": [16, 42, 51, 59, 60, 67, 71, 79, 86, 89, 95, 100, 101, 106, 111, 112, 120, 134, 142, 144, 154, 155, 176, 201, 211, 212, 217, 244, 257, 264, 289, 326, 331, 359, 367, 377, 387, 390, 403, 439, 443, 461, 527, 542, 786, 787, 800, 815, 896, 897, 917, 917, 974, 982], "ζ = 1/2": [34, 34, 57, 57, 72, 72, 77, 77, 99, 99, 102, 102, 115, 115, 127, 127, 134, 134, 136, 136, 166, 166, 203, 203, 214, 214, 246, 246, 260, 260, 316, 316, 340, 340, 351, 351, 377, 377, 435, 435, 459, 459, 542, 542, 789, 789, 814, 814, 902, 902, 920, 920, 977, 977]}, "(0, 0, ζ)": {"ζ = 0": [0, 0, 0, 51, 51, 51, 55, 58, 58, 62, 62, 89, 101, 101, 112, 112, 125, 125, 125, 126, 136, 136, 192, 203, 203, 218, 239, 240, 240, 245, 253, 338, 338, 347, 371, 371, 388, 388, 405, 405, 425, 464, 515, 556, 785, 785, 786, 786, 812, 891, 911, 915, 970, 1016], "ζ = 1/4*": [6, 6, 32, 41, 41, 51, 60, 62, 62, 65, 65, 86, 101, 101, 112, 112, 124, 126, 126, 130, 134, 134, 194, 203, 203, 218, 236, 240, 240, 245, 253, 338, 338, 347, 371, 371, 388, 388, 405, 405, 423, 463, 517, 556, 785, 785, 786, 786, 812, 890, 911, 914, 974, 1016], "ζ = 1/2": [14, 14, 31, 31, 51, 51, 63, 63, 64, 66, 66, 80, 101, 101, 111, 111, 123, 127, 127, 133, 133, 133, 195, 203, 203, 221, 231, 240, 240, 245, 253, 337, 337, 347, 371, 371, 388, 388, 405, 405, 421, 463, 520, 557, 785, 785, 786, 786, 812, 890, 911, 914, 978, 1016]}}, "density_of_states": {"bin_width_cm-1": 100, "percent_of_modes": [21, 22, 14, 13, 7, 4, 0, 5, 6, 7, 0]}, "mean_frequency_cm-1": 338, "mean_frequency_by_element_cm-1": {"Rb": 64, "Nb": 243, "As": 332, "O": 452, "Cl": 145}, "debye_temperature_of_the_mean_frequency_K": 649, "widest_gap_cm-1": 228, "branch_groups": [{"branches": 42, "range_cm-1": [0, 464], "kinetic_energy_percent": {"O": 47, "Cl": 14, "Rb": 14, "Nb": 13, "As": 11}}, {"branches": 2, "range_cm-1": [515, 557], "kinetic_energy_percent": {"O": 73, "As": 22}}, {"branches": 6, "range_cm-1": [785, 902], "kinetic_energy_percent": {"O": 87, "As": 13}}, {"branches": 2, "range_cm-1": [911, 920], "kinetic_energy_percent": {"O": 88}}, {"branches": 2, "range_cm-1": [970, 1016], "kinetic_energy_percent": {"O": 87, "Nb": 10}}], "zero_point_energy_meV_per_atom": 62.9, "vibrational_free_energy_meV_per_atom": {"50 K": 62, "100 K": 59, "200 K": 44, "298 K": 20, "600 K": -88, "1000 K": -286}, "vibrational_entropy_J_per_K_mol_atoms": {"50 K": 3.7, "100 K": 9.6, "200 K": 19.2, "298 K": 26.4, "600 K": 41.3, "1000 K": 53.3}, "isochoric_heat_capacity_J_per_K_mol_atoms": {"50 K": 6.1, "100 K": 11.1, "200 K": 16.5, "298 K": 19.3, "600 K": 22.9, "1000 K": 24.1}, "isochoric_specific_heat_at_298_K_J_per_g_K": 0.472, "mean_on_site_force_constant_N_per_m": {"Rb": 24, "Nb": 561, "As": 786, "O": 278, "Cl": 50}, "rms_displacement_along_one_axis_at_298_K_Å": null, "rms_displacement_along_one_axis_at_0_K_Å": null, "rms_displacement_by_axis_at_298_K_Å": null}, "ground_state": {"method": "r²SCAN", "program": "dft", "energy_above_hull_meV_per_atom": 10, "magnetic_order": "none"}, "notes_on_the_results": {"notes": ["The zone's boundary is listed only where a wave doubles the cell. The softest mode there has 33% of its kinetic energy on Nb, 28% on O and 23% on As, and moves the atoms mostly perpendicular to c. O moves furthest.", "A mode at Γ or on the zone's boundary is too soft, beside the calculation's noise, to be sure of its frequency or that it's real, so the displacements are unsettled and may be far off, and the sums at 50 to 200 K are less sure than the rest."]}, "run_times": {"this_property": ["r²SCAN single point, 15 runs (18 atoms, 32 k-points): 15 to 24 s each on 4 vCPUs (AMD EPYC), summing to 5.2 min.", "r²SCAN single point, 32 runs (36 atoms, 16 k-points): 11 to 17 s each on 16 vCPUs, summing to 7.7 min.", "r²SCAN DFPT permittivity and Born charges with their ground state (18 atoms, 36 k-points, further k-points of its own for the field's response): 15 s on 16 vCPUs (AMD EPYC).", "phonopy, phonon spectrum and thermal properties from given force constants (18 atoms): 3 s on 4 vCPUs (Intel Xeon).", "phonopy, phonon density of states from given force constants (18 atoms): 2 s on 4 vCPUs (Intel Xeon).", "phonopy, phonon dispersion from given force constants (18 atoms): 2 s on 4 vCPUs (Intel Xeon).", "Together these used 2.5 vCPU-hours."]}}